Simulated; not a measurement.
{"formula": "Ti4RhIr3", "space_group": "I4/mmm", "property": "Bader charges", "method": {"name": "r²SCAN, with Bader's analysis of the density", "program": "our DFT code", "known_error": "In our tests on over 100 crystals, our DFT code's and VASP's mean charges of an element differed by 0.01 e in the median, and by about 0.3 e at most, in perchlorates, where our DFT code's match a calculation with all the electrons."}, "notes": ["Sites are numbered by element in the order of the structure's list, and are given only where an element's atoms differ by 0.05 e or more.", "A Bader charge is not an oxidation state: in a salt it's usually smaller, and in an alloy it also counts how the atoms share the space.", "Our own script averages the atoms' charges, and gives any maximum of the density on a bond between two like atoms of a non-metal or metalloid to those atoms.", "Electrons between the atoms, as in an electride, count as an atom's unless the density has a maximum there.", "The values leave out spin–orbit coupling."], "structure": {"cell": {"a": 4.144, "c": 13.819}, "sites": [["Ti", "8g", 0, 0.5, 0.1247], ["Rh", "2a", 0, 0, 0], ["Ir", "2b", 0, 0, 0.5], ["Ir", "4e", 0, 0, 0.2483]], "relaxed_in": "r²SCAN", "starting_structure": "a calculated one from the Alexandria database"}, "values": {"mean_charges_e": {"Ti": 1.52, "Rh": -1.15, "Ir": -1.64}, "charges_of_unlike_sites_e": {"Ir1": -1.79, "Ir2": -1.57}, "mean_basin_volumes_Å3": {"Ti": 9.1, "Rh": 18.5, "Ir": 21.3}}, "ground_state": {"method": "r²SCAN", "program": "our DFT code", "energy_above_hull_meV_per_atom": 21, "magnetic_order": "none"}, "run_times": {"this_property": ["Our DFT code, r²SCAN single point with Bader charges (8 atoms, 800 k-points): 22 s on 4 vCPUs (AMD EPYC)."]}}